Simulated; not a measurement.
{"property": "binding of a point defect to a dislocation", "host": "C", "host_structure": "diamond-cubic", "dislocation": "Lomer edge dislocation", "burgers_vector": "1/2⟨110⟩, 2.52 Å long", "line": "⟨110⟩", "glide_plane": "{001}", "form": "5/7 ring (rings as seen along the line)", "defect": "interstitial N", "series": ["Interstitials at the Lomer edge dislocation in diamond, by defect", "Interstitial N at the dislocations of diamond, by dislocation", "Interstitial N at the Lomer edge dislocation in diamond-cubic elements, by host"], "definition": "The defect's energy in the perfect crystal less that at its best place found at the core, each over the same cell without it, so that a positive value means attraction. The defect is defined by the atoms added and removed, and may take any shape. The main value has the Fermi level at the middle of each method's own gap, and on each side the charge that HSE06 makes stable there, among those found. The cores' own bands keep their filling.", "cell": "A periodic cell of 560 atoms, 10.1 Å long along the line, has two straight dislocations of opposite sign. Each lies 12 Å from the nearest other, and the cell was strained to cancel its mean stress, except along the line. One dislocation takes the defect.", "method": "Plane-wave PAW DFT in our DFT code, at 0 K, with no vibrations or spin–orbit coupling. Every run has a cutoff of 330 eV (the middle of its fade, and below the program's default for many elements) and Gaussian smearing of 0.01 eV. r²SCAN relaxed the structures, at its own lattice. The values in HSE06 and a dielectric-dependent r²SCAN hybrid (17.3% exact exchange, which is 1/ε∞ in r²SCAN) are single points on those. Each supercell's energy follows our DFT code's search for lower electronic states, magnetic ones included. The reference is a perfect supercell of 576 atoms with the same length along the line. Forces are under 0.02 eV/Å, at the k-point (¼, ¼, ¼). Charged cells have Kumagai and Oba's correction, with r²SCAN's static permittivity (a mean of 5.8), and the two cells are aligned by the potential at the atoms farthest from the cores. A charge counts only where our own test finds its carriers bound to the defect, and not spread through the cell or along a core. A carrier that only a hybrid's own relaxation would trap is missed.", "search": "At the core the learned potential PET-MAD made 91 relaxations, from unlike hollows and other places and from random leaps. At each charge of the main search another learned potential relaxed 71 starts. In 112 more in all, the interstitial had changed places with a near atom. DFT relaxed 6 structures: the lowest of those, and at other charges its own lowest. The perfect crystal was searched likewise, with 3 in DFT.", "known_errors": "This kind of calculation missed its small check against measurements. In Si, r²SCAN binds neutral O 44% and neutral B 90% more strongly than measured, and neutral Au 53% more weakly, though measurements average over sites. A weaker check of sites, mostly against images of nitride alloys, passed with 9 of 10: in eight cases in GaN, AlN and diamond (four from one experiment) r²SCAN puts the solute on the observed side of the core, as its size alone would, and in GaN it picks the dislocation that gathers more Al, but not the one that gathers more Mg. Binding energies in other hosts, and the charge levels, are unchecked. In 15 repeats, a cell with 1.8 times the atoms changed r²SCAN's binding by 0.025 eV (3%) on average, and by up to 0.08 eV (20%) for a charged dopant in GaAs. In 5, a longer line changed it by 0.016 eV (1%) on average. In 29 random cases, two searches from different seeds, one twice as wide and neither with exchanges of atoms, gave main values within 0.05 eV in 25. For a vacancy and an interstitial in SiC they differed by 0.6 and 0.7 eV (19 and 66%). In 6 cases the energy at some charge differed by over 0.1 eV, so the other charges and the levels are less sure. On 67 bindings in 14 semiconductors, r²SCAN in VASP differed by 0.024 eV (2%) on average, and at most by 0.18 eV (43%), for Cu in InP. That leaves out five in which VASP ended in another spin state, and those in which it gave no value. In 58 tests of r²SCAN, PBEsol and RPBE on small cells, these settings gave forces within 0.5% of those at 600 eV with the default cores.", "doubts": ["Some of these results are doubtful; see the notes after them."], "charge": {"at_the_core": -1, "in_the_perfect_crystal": 0}, "binding_energy_eV": {"r²SCAN": 7.37, "HSE06": 7.25, "dielectric-dependent r²SCAN hybrid": 7.33}, "agreement": "All find attraction. They span 0.12 eV, or 2% of their mean size.", "by_charge": {"+3": {"r²SCAN at the core": "leaves holes in a band", "r²SCAN in the perfect crystal": "not calculated"}, "+1": {"r²SCAN at the core": "3 C at 1.36–1.41 Å, 0.0 μB, and metastable, as freeing carriers to a band gains 0.21 eV", "r²SCAN in the perfect crystal": "3 C at 1.26–1.40 Å, 0.0 μB"}, "0": {"r²SCAN at the core": "2 C at 1.34–1.36 Å, 1.0 μB", "r²SCAN in the perfect crystal": "3 C at 1.27–1.38 Å, 1.0 μB", "binding_eV": {"r²SCAN": 6.79, "HSE06": 6.75}}, "−1": {"r²SCAN at the core": "2 C at 1.31–1.35 Å, 0.0 μB", "r²SCAN in the perfect crystal": "3 C at 1.27–1.38 Å, 0.0 μB", "binding_eV": {"r²SCAN": 8.65, "HSE06": 8.61}}}, "charge_levels": {"about": "Transitions between the charges that count, in eV above the perfect crystal's valence edge, so with no shallow, hydrogen-like ones. HSE06 has only the charges that r²SCAN makes stable in or near its gap, at the core or in the crystal. The core's are given only within the window in which the clean core stays neutral, as judged by the clean array's bands and by opening a bond to trap two carriers.", "r²SCAN": {"crystal's_gap": 4.38, "in_the_perfect_crystal": {"+1/0": 0.21, "0/−1": 3.47}, "window": [0.05, 3.5], "at_the_core": {"0/−1": 1.6}, "binding_eV_with_the_Fermi_level_at_the_window's_ends": [6.63, 8.65]}, "HSE06": {"crystal's_gap": 5.29, "in_the_perfect_crystal": {"+1/0": 0.69, "0/−1": 4.01}, "window": [0.03, 4.49], "at_the_core": {"+1/0": 0.23, "0/−1": 2.15}, "binding_eV_with_the_Fermi_level_at_the_window's_ends": [6.29, 8.61]}}, "structures_in_r²SCAN": {"about": "Of the main states. Atoms are given in Å from the guest, with z along the line, and at the core y normal to {001}. The crystal's nearest neighbours are 1.54 Å apart. An interstitial's clean site is the six nearest atoms of the clean cell. A Löwdin charge depends on its basis, and suits only a comparison of the two places.", "clean_core": {"period_ang": 2.52, "in_5.03_ang_of_line": {"rings_of_3_4_5_or_7_atoms": {"5": 4, "7": 4}, "atoms_without_their_four_usual_neighbours": {}}, "shortest_and_longest_bonds_ang": {"C–C": [1.44, 1.79]}, "least_and_greatest_bond_angle_deg": [98, 129]}, "at_the_core": {"ang_from_the_core's_middle": 0.8, "side": "away from the extra half-plane (stretched)", "clean_site's_Voronoi_volume_percent_over_the_crystal's": 14.1, "electron's_potential_energy_at_the_clean_site_over_the_far_atoms'_eV": -0.39, "nearest_atoms": "2 C at 1.31–1.35 Å", "host_atoms_that_moved_over_0.3_bonds": 0, "Lowdin_charge_e": -0.54, "moment_added_to_the_cell_muB": 0.0, "charge_correction_eV": 0.21, "atoms": ["N 0.00 0.00 0.00", "C -0.77 -1.06 0.00", "C 1.35 0.12 0.00", "C -2.14 -0.15 0.00", "C 1.46 0.93 -1.29", "C 1.46 0.93 1.29", "C -0.56 -1.95 1.27", "C -0.56 -1.95 -1.27", "C 0.41 1.99 -1.26", "C 0.41 1.99 1.26", "C 2.37 -1.01 0.00", "C -1.22 1.94 -1.26", "C -1.22 1.94 1.26", "C -2.18 0.78 -1.25", "C -2.18 0.78 1.25", "C -0.51 -0.97 -2.49", "C -0.51 -0.97 2.49", "C 1.18 -0.02 -2.50", "C 1.18 -0.02 2.50"]}, "in_the_perfect_crystal": {"nearest_atoms": "3 C at 1.27–1.38 Å", "host_atoms_that_moved_over_0.3_bonds": 1, "Lowdin_charge_e": -0.24, "moment_added_to_the_cell_muB": 1.0, "guest's_Hirshfeld_moment_muB": 0.06, "relaxation_volume_from_the_cell's_pressure_ang3": 10.1, "atoms": ["N 0.00 0.00 0.00", "C -1.04 0.73 0.00", "C 0.39 -0.27 -1.30", "C 0.39 -0.27 1.30", "C 0.26 -1.76 -1.30", "C 0.26 -1.76 1.30", "C 1.75 0.34 -1.30", "C 1.75 0.34 1.30", "C -0.68 2.10 0.00", "C -2.21 -0.06 0.00", "C 0.97 -2.25 0.00", "C 2.44 -0.16 0.00", "C -0.52 0.37 -2.46", "C -0.52 0.37 2.46", "C 0.87 2.41 0.00", "C -1.98 -1.62 0.00"]}}, "notes_on_the_results": {"doubts": ["So whatever happens over about 5 Å from a core may owe more to the cell than to a lone dislocation."]}, "run_times": ["r²SCAN relaxation of the host alone in the dipole's cell, with a search for lower electronic states, in our DFT code (560 atoms): 339 s on 8 vCPUs (AMD EPYC).", "a search of a defect's sites and shapes, with the learned potential PET-MAD, 2 runs (560 to 576 atoms): 693 to 847 s each on 16 vCPUs (AMD EPYC).", "r²SCAN relaxation of the defect in the dipole's cell, with a search for lower electronic states, in our DFT code, 6 runs (561 atoms): 15 to 46 s each on one H100.", "relaxations with a learned potential, and not DFT, 16 runs (561 to 577 atoms): 8 to 33 s each on one shared H100.", "r²SCAN relaxation of the host after the guest has left, in the dipole's cell, with a search for lower electronic states, in our DFT code (560 atoms): 15 s on one H100.", "HSE06 single point of the defect in the dipole's cell, with a search for lower electronic states, in our DFT code, 3 runs (561 atoms): 22 to 25 s each on one H100.", "HSE06 single point of the host alone in the dipole's cell, with a search for lower electronic states, in our DFT code (560 atoms): 21 s on one H200.", "r²SCAN relaxation of carriers that the clean core traps, in the dipole's cell, with a search for lower electronic states, in our DFT code, 2 runs (560 atoms): 445 to 2,390 s each on 8 vCPUs (AMD EPYC).", "dielectric-dependent r²SCAN hybrid single point of the defect in the dipole's cell, with a search for lower electronic states, in our DFT code (561 atoms): 27 s on one H100.", "dielectric-dependent r²SCAN hybrid single point of the host alone in the dipole's cell, with a search for lower electronic states, in our DFT code (560 atoms): 33 s on one H200.", "r²SCAN relaxation of the host alone in the perfect supercell, with a search for lower electronic states, in our DFT code (576 atoms): 261 s on 8 vCPUs (AMD EPYC).", "r²SCAN relaxation of the defect in the perfect supercell, with a search for lower electronic states, in our DFT code, 3 runs (577 atoms): 14 to 19 s each on one H100.", "HSE06 single point of the defect in the perfect supercell, with a search for lower electronic states, in our DFT code, 3 runs (577 atoms): 22 to 24 s each on one H100.", "HSE06 single point of the host alone in the perfect supercell, with a search for lower electronic states, in our DFT code (576 atoms): 25 s on one H200.", "dielectric-dependent r²SCAN hybrid single point of the defect in the perfect supercell, with a search for lower electronic states, in our DFT code (577 atoms): 26 s on one H100.", "dielectric-dependent r²SCAN hybrid single point of the host alone in the perfect supercell, with a search for lower electronic states, in our DFT code (576 atoms): 42 s on one H200."]}